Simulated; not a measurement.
{"formula": "Ti3Ge2", "space_group": "P4/mbm", "property": "electric field gradients and quadrupole couplings", "method": {"name": "r²SCAN", "program": "dft", "known_error": "In our tests on 74 crystals, none a known magnet or with a U, 83 quadrupole couplings lay typically 10% from the measured ones, but small ones can be far off, and in four salts with nearly degenerate d orbitals Fe's Mössbauer splittings were mostly 1.6 to 3 times too large."}, "notes": ["The gradients are for atoms at rest. Vzz is the tensor's principal value of largest size. A coupling is the size of eQVzz/h, for the isotope's tabulated quadrupole moment Q (Stone, IAEA, INDC(NDS)-0833, 2021). A site's number counts its element's sites in the structure's order.", "The gradients are those of the magnetic state, whose order, uneven filling of the orbitals or slight distortion can give a site a gradient or an asymmetry that the structure's symmetry forbids. Where it makes a site's atoms differ, the largest is given. An NQR line leaves out the hyperfine field of that order, which would split it."], "caution": "Some of these results are doubtful; see the notes after them.", "structure": {"cell": {"a": 6.768, "c": 3.491}, "sites": [["Ti", "2a", 0, 0, 0], ["Ti", "4h", 0.1688, 0.6688, 0.5], ["Ge", "4g", 0.3667, 0.8667, 0]], "relaxed_in": "r²SCAN", "starting_structure": "a calculated one from the Alexandria database"}, "values": {"sites": {"Ti1": {"Vzz_1e21_V_per_m2": -0.13, "asymmetry": 0.0, "Vzz_axis": "along c", "isotope": "49Ti", "quadrupole_coupling_size_MHz": 0.782, "highest_NQR_line_MHz": 0.168}, "Ti2": {"Vzz_1e21_V_per_m2": -0.65, "asymmetry": 0.99, "isotope": "49Ti", "quadrupole_coupling_size_MHz": 3.88, "highest_NQR_line_MHz": 0.743}, "Ge": {"Vzz_1e21_V_per_m2": 6.1, "asymmetry": 0.73, "isotope": "73Ge", "quadrupole_coupling_size_MHz": 28.9, "highest_NQR_line_MHz": 4.61}}}, "ground_state": {"method": "r²SCAN", "program": "dft", "energy_above_hull_meV_per_atom": 45, "magnetic_order": "antiferromagnetic", "kind_of_order_is_decided_in_this_method": false}, "notes_on_the_results": {"notes": ["At Ge, a coarser mesh of k-points may change the gradient by up to a quarter, or by 0.04 × 10²¹ V/m² where it is small.", "Where the asymmetry is near 1, Vzz's sign and axis say little.", "The remaining notes are on the crystal's structure and ground state.", "The magnetic order is undecided, since the lowest states are too close to rank with confidence. Only some starts reach its moments, and DFT often gives such a metal moments that the real one lacks, so this one's may not be real."]}, "run_times": {"this_property": ["r²SCAN single point with electric field gradients, 2 runs (20 atoms, spin-polarised): 32 s (288 k-points) and 47 s (588 k-points) on 16 vCPUs (AMD EPYC)."]}}